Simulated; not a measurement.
{"formula": "Na4AlCr3O8", "space_group": "R-3m", "property": "refractive index and optical absorption", "method": {"name": "r²SCAN+U by independent particles, moved to HSE06's gap, without excitons, local fields, phonons or spin–orbit coupling", "program": "dft", "known_error": "We have no test on magnets, and in our tests on 54 other crystals with direct gaps over 1.2 eV, it missed the refractive index measured below the gap by 3% on average."}, "notes": ["In a magnet one shift for all transitions is crude, and those within an ion's own shell, which colour many such crystals, are missing. Its magnetic order, with its orbitals, has less symmetry than the given structure, and so adds to any difference between polarisations. Domains, or warmth, would average that part out.", "The onsets share the error of HSE06's gap. In our tests on 44 magnetic insulators of 3d metals, HSE06 missed the measured gap, mostly an edge of absorption, by 0.7 eV on average, and was usually too wide.", "The remaining notes are on the crystal's structure and ground state.", "In our tests on oxides, the gap in r²SCAN with a U missed measured ones by 0.5 eV on average, and was about as often too wide as too narrow.", "r²SCAN+U can choose the wrong magnetic order, or give one to a crystal that really has none."], "caution": "Some of these results are doubtful; see the notes after them.", "values": {"refractive_index_at_long_wavelengths": 1.87, "electronic_permittivity": 3.49, "refractive_index_at_589_nm": 1.9, "refractive_index_at_589_nm_by_polarisation": {"across c": 1.94, "along c": 1.81}, "birefringence_at_long_wavelengths": 0.123, "birefringence_at_589_nm": 0.135, "abbe_number": 38, "onset_of_direct_absorption_at_1_per_μm_eV": 5.23, "onset_above_band_gap_eV": 0.26, "onset_of_direct_absorption_at_10_per_μm_eV": 5.5, "direct_absorption_at_589_nm_per_μm": 0, "efficiency_of_an_ideal_solar_cell_0.5_μm_thick_by_direct_absorption_percent": 0.0}, "structure": {"cell": {"a": 5.905, "c": 15.869}, "sites": [["Na", "3a", 0, 0, 0], ["Na", "9e", 0.5, 0, 0], ["Al", "3b", 0, 0, 0.5], ["Cr", "9d", 0.5, 0, 0.5], ["O", "6c", 0, 0, 0.2333], ["O", "18h", 0.1615, 0.8385, 0.565]], "relaxed_in": "r²SCAN+U (U = 1 eV on Cr)", "starting_structure": "a calculated one from the Alexandria database"}, "ground_state": {"method": "r²SCAN+U", "program": "dft", "energy_above_hull_meV_per_atom": 10, "magnetic_order": "antiferromagnetic", "kind_of_order_is_decided_in_this_method": false}, "notes_on_the_results": {"notes": ["Every transition is moved up by 1.52 eV, which makes the least direct gap 4.97 eV, as in HSE06. That is also its band gap. The calculated cell, of 32 atoms, is nearly 8 copies of a smaller one, whose bands it folds together, so the least direct gap here may be an indirect gap of that smaller cell.", "The transition across r²SCAN+U's least direct gap is forbidden or nearly so: its Kane energy 2|p|²/m is under 0.01 eV. The first transition at that point whose mean Kane energy is 1 eV or more lies 1.64 eV higher.", "Some polarisation reaches 1 per μm at 5.21 eV, and at 5.34 eV all of them do, a spread of 0.13 eV. By axis, it is first reached at 5.22 eV across c and 5.33 eV along c.", "Up to 12 eV, the mean ε₂, smoothed by 0.1 eV, has peaks of 1.4 at 5.8 eV, 5.1 at 7.9 eV and 5.6 at 8.7 eV.", "The order of its spins splits polarisations that the given structure makes alike, so the spread of the onsets is unsure, and the birefringence may owe something to that order.", "The remaining notes are on the crystal's structure and ground state.", "The magnetic order is undecided, since the lowest states are too close to rank with confidence.", "In its magnetic order, a distortion shifts atoms by up to 0.01 Å, which is averaged out in the structure that is given."]}, "run_times": {"this_property": ["HSE06 single point with band energies (32 atoms, 18 k-points, bands at 7 k-points, spin-polarised): 2.9 min on 16 vCPUs (Intel Xeon).", "r²SCAN+U single point with independent-particle optics (32 atoms, 160 k-points, 237 bands, k·p interpolation between the k-points, spin-polarised): 4.9 min on 16 vCPUs (Intel Xeon).", "r²SCAN+U single point with independent-particle optics (32 atoms, 160 k-points, 1 k-point for the optics, 76 empty bands, spin-polarised): 6.3 min on 16 vCPUs (Intel Xeon).", "Together these used 3.8 vCPU-hours."]}}